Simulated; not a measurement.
{"formula": "Sr2InRhO6", "space_group": "Fm-3m", "property": "band gap", "method": {"name": "HSE06, without phonons or spin–orbit coupling", "program": "dft", "known_error": "In our one test on a magnet of a 4d or 5d metal HSE06's gap was about 2 eV wider than the measured one, and in 44 magnetic insulators of 3d metals it missed by 0.7 eV on average."}, "notes": ["The least direct gap is taken within one spin.", "HSE06's band edges were sought on its k-mesh, at points where the ground state's bands lie at or near their edges, and where its own levels pointed to a narrower gap. So a place that symmetry doesn't fix is usually taken from those bands, and is only rough.", "HSE06 with spin–orbit coupling isn't set up here for magnets.", "Spin–orbit coupling, which is left out, may change this gap.", "Coordinates of k are in the reciprocal axes of the conventional cell.", "The remaining notes are on the crystal's structure and ground state.", "Without a U, r²SCAN can turn an insulating oxide or halide with moments into a metal.", "r²SCAN can give a metal moments that are too large, or that the real one lacks, and can choose the wrong order."], "caution": "Some of these results are doubtful; see the notes after them.", "structure": {"cell": {"a": 8.062}, "sites": [["Sr", "8c", 0.25, 0.25, 0.25], ["In", "4a", 0, 0, 0], ["Rh", "4b", 0.5, 0.5, 0.5], ["O", "24e", 0.2598, 0, 0]], "relaxed_in": "r²SCAN", "starting_structure": "a calculated one from the Alexandria database"}, "values": {"band_gap_eV": 1.22, "gap_type": "indirect", "valence_top_at": "W", "conduction_bottom_at": "Γ", "least_direct_gap_eV": 1.42, "least_direct_gap_at": "near k = (0.6, 0.2, 0.2)", "band_gap_with_spin_orbit_eV": null}, "ground_state": {"method": "r²SCAN", "program": "dft", "energy_above_hull_meV_per_atom": 37, "band_gap_eV": 0.0, "magnetic_order": "ferromagnetic"}, "notes_on_the_results": {"notes": ["Both edges belong to the minority spin.", "HSE06's state is the lower of two that were found with the d or f orbitals filled differently, by 31 meV per atom.", "HSE06 can hold up moments and open a false gap in a compound of a 4d or 5d metal that is really a metal, as many ruthenates and molybdates are.", "The structure was relaxed as a metal's, since r²SCAN leaves it no gap.", "The remaining notes are on the crystal's structure and ground state.", "The Rh ions lie on a symmetry axis and, by a rough count from the net moment, may have their d level partly filled. Uniform strains that split it led to no clearly lower state, but no run started from a Jahn–Teller distortion that alternates from ion to ion. So r²SCAN could have missed a gap that needs such a distortion, or an order of the orbitals or charges.", "The ground state leaves out spin–orbit coupling, which is strong on Rh, and can change or remove the moments, and with them the order and any gap."]}, "run_times": {"this_property": ["HSE06 single point with band energies (10 atoms, 5×5×5 k-mesh, bands at 6 k-points, spin-polarised): 2.0 min on 16 vCPUs (Intel Xeon).", "PBEsol+U single point, 3 runs (10 atoms, 3×3×3 k-mesh, spin-polarised): 6 to 8 s each on 4 vCPUs (Intel Xeon), summing to 21 s.", "PBEsol+U search for the lowest filling of the orbitals (10 atoms, 3×3×3 k-mesh, spin-polarised, light settings): 64 s on 4 vCPUs (Intel Xeon).", "PBEsol+U single point (10 atoms, 3×3×3 k-mesh, spin-polarised): 5 s on 4 vCPUs (Intel Xeon).", "HSE06 single point with band energies (10 atoms, 5×5×5 k-mesh, bands at 6 k-points, spin-polarised): 64 s on 16 vCPUs (Intel Xeon).", "Together these used 55 vCPU-minutes."]}}